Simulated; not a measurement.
{"formula": "Ag2Ga2Te3S", "space_group": "C2", "property": "large polarons", "method": {"name": "r²SCAN+rVV10, by Fröhlich's model and Feynman's solution of it, from the band masses, the Born charges and the vibrations at Γ, with the response to a field in r²SCAN", "program": "dft", "known_error": "In our tests on six simple semiconductors and halides, the electrons' coupling lay within 20% of the value that follows from measurements in five (listed by Devreese, arXiv:cond-mat/0004497) and was half of it in CuCl (whose measured phonon we took from memory), and holes, edges of d or f bands and compounds of Pb, Bi or Po weren't tested."}, "notes": ["Spin–orbit coupling is left out. Where an edge is made of the levels of Te, other than s levels, it can change that carrier's mass severalfold, and the other values change with the mass.", "Masses are in electron masses, at the polar phonons' energy from each band edge, and α is the Fröhlich coupling. The model leaves out short-range forces, which can trap a carrier whatever its α.", "The remaining notes are on the crystal's structure and ground state.", "r²SCAN+rVV10 puts Cu's and Ag's filled d levels too high, so such a compound's gap is typically 0.6 to 1.1 eV too narrow, and can close.", "With spin–orbit coupling a gap in r²SCAN+rVV10 is usually too narrow, so it needn't be nearer the real one than the gap without."], "caution": "Some of these results are doubtful; see the notes after them.", "structure": {"cell": {"a": 12.958, "b": 6.262, "c": 6.096, "beta": 116.7}, "sites": [["Ag", "4c", 0.1103, 0, 0.8224], ["Ga", "4c", 0.1204, 0.469, 0.3841], ["Te", "2a", 0, 0.7094, 0], ["Te", "4c", 0.2462, 0.2209, 0.2574], ["S", "2b", 0, 0.276, 0.5]], "relaxed_in": "r²SCAN+rVV10", "starting_structure": "a calculated one, made by putting other elements into a structure from the Materials Project or the Crystallography Open Database and relaxing it with the learned potential PET-OMat"}, "values": {"electron_frohlich_coupling": 0.205, "electron_polaron_binding_meV": 4.9, "electron_polaron_mass_m_e": 0.11, "hole_frohlich_coupling": 0.365, "hole_polaron_binding_meV": 8.8, "hole_polaron_mass_m_e": 0.34, "mean_longitudinal_polar_phonon_meV": 24}, "ground_state": {"method": "r²SCAN+rVV10", "program": "dft", "energy_above_hull_meV_per_atom": 20, "magnetic_order": "none"}, "notes_on_the_results": {"notes": ["ε∞ is 8.99 and ε₀ is 11.6, and 1/ε∞ − 1/ε₀, as a mean over directions, is 0.0251. The longitudinal polar modes that screen most lie between 14 and 42 meV. One mean stands for them only roughly.", "Electrons, at Γ: the conductivity mass is 0.11, and α uses ⟨√m⟩² = 0.11. Summed over the polar modes, α is 0.21, and with a mean phonon of 24 meV the length √(ħ/2mω) is 38.5 Å. The polaron is bound by 4.9 meV, and its mass is 0.11.", "Holes, at Γ: the conductivity mass is 0.31, and α uses ⟨√m⟩² = 0.35. Summed over the polar modes, α is 0.37, and with a mean phonon of 24 meV the length √(ħ/2mω) is 21.4 Å. The polaron is bound by 8.8 meV, and its mass is 0.34. With the band's anisotropy, the coupling adds to the polaron's mass, to first order, as α = 0.49 would in a round band. By direction and band, the masses run from about 0.10 to 1.1 or more, so one mass stands for them only roughly.", "Each band within 0.12 eV of an edge is calculated out to 0.4 Å⁻¹ from it, and interpolated smoothly between the calculated directions. The conductivity mass is from the carriers' mean squared speed in those bands, by Boltzmann's weights. Their kT is set to two fifths of the phonons' energy, so that a parabolic band's current would be carried at that energy.", "For the coupling and the range of masses, a band is taken as a parabola in each direction, which understates α and the polaron's mass where it flattens further out. Where it doesn't reach the phonons' energy, the parabola is fitted where it comes nearest to that, and is rough. In the coupling, a split-off band counts by its Boltzmann factor at 300 K, or is left out if it's over 0.04 eV away and flat in some direction. A polaron's mass is the conductivity mass times the factor that Feynman's whole solution gives for the ellipsoid that best fits its band.", "With so narrow a calculated gap, ε∞ and a light band's mass can be far off, and the polarons' values with them."]}, "run_times": {"this_property": ["r²SCAN+rVV10 finite-difference Γ-point phonons with their ground state (8 atoms, 120 k-points): 89 s on 16 vCPUs (AMD EPYC).", "r²SCAN DFPT permittivity and Born charges with their ground state (8 atoms, 120 k-points, 7×7×7 k-mesh for the density and further k-points of its own for the field's response): 2.2 min on 16 vCPUs (AMD EPYC).", "r²SCAN+rVV10 single point with band energies (8 atoms, 120 k-points, bands at 105 k-points): 10 s on 16 vCPUs (AMD EPYC).", "r²SCAN+rVV10 single point with band energies (8 atoms, 120 k-points, bands at 169 k-points): 42 s on 4 vCPUs (Intel Xeon).", "Together these used 65 vCPU-minutes."]}}